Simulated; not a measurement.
{"material": "amorphous SiO₂/largely crystalline HfO₂ with an oxide layer of 75% Sr and 25% Tc", "family": "dipole layers between amorphous silica and largely crystalline hafnia", "design": {"dopant": "Tc", "codopant": "Sr", "share": 75}, "added_cations_1e14_per_cm2": {"Sr": 5.44, "Tc": 1.81}, "method": "Learned potentials made this structure. NEP89 quenched the two films, and PET-MAD relaxed them, and then, with every mass set to 25 u, melted the middle of the stack at 5000 K, held it at 3200 K for 4.5 ps, cooled it to 1400 K in 9 ps and then to 100 K, and relaxed it. r²SCAN at 500 eV (PAW, Γ point, dipole correction) then relaxed it for up to 12 steps, towards 0.12 eV/Å. Atoms tagged 0 stayed where the potentials put them, and those tagged 2 moved as one body. The undoped stacks' and crystalline oxides' values were calculated beforehand in the DFT code, with the same PAW files. A threshold shift is the vacuum step of a blank, which is the same stack with a layer of HfO₂, less this stack's. In trials with Tc alone, no chain of bonds joined the silica to the hafnia in 8 of 11 cells. The shift of such a cell is that of two separate faces with the oxide between them, and not of a bonded gate stack.", "check_against_measurements": "This method missed its check: for six elements, differences between mean shifts were 0.32 V off, where 0.25 was allowed and predicting no change gives 0.44. That supports a large change's direction, and not its size. The other quantities are unchecked. Measured with Sr alone, in other stacks: the most negative of five caps of unknown dose (Kirsch et al., Applied Physics Letters, 2008), whose shifts were 0.25 to 0.6 V in size (Sivasubramani et al., VLSI Symposium 2007). No measured shift was compared for Tc.", "limits": "There is no silicon channel, gate metal or fixed charge, and the layer was put at the interface by hand. The potentials have no explicit long-range electrostatics. PET-MAD's energies favour large dipoles more than r²SCAN's do, so it probably exaggerates differences between layers. The slab's free faces can set its gap. The melt's height is fixed by an assumed volume for each oxide, which the added thickness mostly repeats.", "note": "This is one small glass. Its step scatters from glass to glass by 0.6 to 1.2 V, depending on the layer, so only the mean of many is a prediction. A state's shares are as the DFT code divides it among the atoms, and another division would give other shares.", "zero_of_the_shifts": "The blank only adds HfO₂ to HfO₂, which should shift nothing, yet its vacuum step lies 0.26 ± 0.05 V from that of the stack with no layer, for an unknown cause. So the zero of these shifts is unsure by about that much, and those from the blank were mostly more negative than the measured ones.", "threshold_shift_of_all_cells_V": {"mean": -0.883, "standard_error": 0.09, "cells": 110, "mean_from_the_stack_with_no_layer": -0.602}, "r2SCAN": {"vacuum_step_hafnia_less_silica_eV": -0.483, "slab_gap_eV": 0.725, "highest_filled_state_shares": {"O": 0.94, "Si": 0.0, "Hf": 0.05, "Sr": 0.01, "Tc": 0.0}, "lowest_empty_state_shares": {"O": 0.48, "Si": 0.0, "Hf": 0.01, "Sr": 0.01, "Tc": 0.5}, "threshold_shift_V": -1.902, "largest_force_left_eV_per_angstrom": 0.112, "dopants": {"Sr": {"effective_coordination_number": 5.11, "oxygen_bond_angstrom": 2.499, "share_of_its_oxygens_on_Si": 0.52, "share_of_its_oxygens_on_Hf": 0.3}, "Tc": {"effective_coordination_number": 4.12, "oxygen_bond_angstrom": 1.749, "share_of_its_oxygens_on_Si": 0.22, "share_of_its_oxygens_on_Hf": 0.33}}, "Si_O_Si_bridges": 43, "oxygens_on_one_Si": 10, "O_O_bonds": 0}, "structure_from_the_learned_potentials": {"cell_angstrom": [10.5, 10.5, 30.0], "elements": "O Si Si Si O O O Si O O O Si Si O Si O Si Si Si O Si O O Si O O O Si Si O O O O O Si O O Si O O Si O O O O Si O O Si O O O O Si O Si O O O Si Si O O Si O O O O O O O O Hf O O Hf O O O O Hf O O Hf Hf O Hf O O O Hf O Hf O O O O O Hf O Hf O O O Hf O O Hf O O Hf Hf O O Hf O O O O Hf Hf O O O O Hf O Hf O O Hf O O O Hf O O O Hf O Hf O O Hf O Sr Sr Sr O O O O O O Sr O O Tc Tc O Sr O O Sr O", "tags": "111000111110010001101110010110011100010110000011001010110000011100100001212122111212211222111112212121112212111121222211221111222212112222221121111111111111111111111", "positions_angstrom": [[3.622, 0.878, 11.154], [5.66, 3.121, 10.671], [6.76, 6.946, 9.124], [1.159, 3.825, 6.021], [6.919, 7.622, 6.037], [6.469, 1.469, 6.258], [9.887, 4.282, 9.988], [9.43, 0.823, 11.826], [2.474, 2.605, 12.984], [7.883, 0.871, 11.255], [4.025, 8.808, 11.123], [8.874, 3.632, 6.346], [10.361, 4.846, 8.522], [2.854, 8.777, 15.607], [3.841, 4.795, 5.825], [1.033, 4.197, 7.608], [7.846, 0.888, 6.936], [6.995, 0.602, 9.952], [3.36, 10.003, 10.275], [4.77, 3.497, 5.426], [8.371, 4.862, 10.695], [10.272, 0.853, 10.416], [6.101, 8.558, 12.728], [8.081, 8.376, 6.92], [1.217, 0.791, 8.258], [9.589, 2.141, 12.714], [1.856, 8.238, 7.439], [3.229, 7.314, 15.153], [0.619, 10.393, 9.467], [8.982, 2.022, 6.64], [10.392, 9.069, 8.89], [5.092, 2.813, 12.185], [5.969, 7.174, 10.506], [8.827, 5.247, 12.134], [2.26, 1.358, 7.155], [3.602, 4.779, 7.424], [3.718, 9.927, 8.648], [6.175, 8.19, 14.322], [2.317, 4.683, 5.232], [5.832, 1.714, 9.915], [3.844, 1.801, 12.464], [7.567, 8.204, 8.48], [1.594, 2.268, 6.006], [10.159, 4.002, 5.395], [4.715, 6.122, 5.503], [6.066, 3.047, 6.309], [7.075, 3.849, 10.726], [6.25, 9.708, 10.259], [0.318, 7.854, 7.914], [0.245, 6.421, 8.688], [9.751, 0.557, 18.569], [8.157, 9.908, 6.379], [4.018, 1.118, 13.956], [4.162, 3.597, 8.366], [9.618, 10.063, 12.791], [5.626, 8.567, 11.22], [7.372, 3.883, 5.785], [3.384, 2.216, 7.967], [7.768, 0.681, 8.521], [3.17, 9.232, 7.272], [5.41, 7.195, 6.513], [4.365, 3.872, 9.95], [7.913, 5.917, 9.546], [2.673, 1.993, 14.587], [5.585, 6.609, 8.028], [2.811, 0.039, 6.379], [1.781, 9.768, 10.406], [9.612, 7.793, 6.793], [8.996, 4.578, 7.669], [4.389, 8.449, 6.581], [5.712, 3.369, 7.881], [0.462, 4.67, 14.676], [4.288, 0.04, 24.339], [9.922, 5.73, 20.578], [5.76, 0.041, 22.954], [3.125, 10.489, 20.667], [2.996, 8.798, 24.711], [8.28, 7.039, 22.76], [4.422, 1.675, 20.906], [1.847, 6.886, 19.079], [3.884, 3.663, 17.444], [8.284, 3.54, 22.761], [1.868, 8.88, 21.107], [4.288, 3.541, 24.342], [6.872, 5.293, 23.245], [7.131, 8.817, 21.198], [3.056, 7.202, 20.605], [5.755, 7.042, 22.952], [0.189, 1.79, 24.762], [0.189, 8.792, 24.764], [5.782, 1.69, 19.403], [9.889, 10.19, 16.071], [0.886, 5.186, 19.325], [7.062, 1.907, 21.093], [4.99, 2.065, 17.518], [3.035, 0.042, 22.753], [5.436, 8.789, 24.767], [4.319, 8.821, 20.906], [9.54, 3.54, 24.342], [7.375, 7.224, 19.153], [1.622, 5.295, 23.24], [1.938, 1.746, 21.059], [7.219, 5.182, 20.934], [4.448, 10.488, 19.084], [1.625, 1.792, 23.238], [0.504, 7.044, 22.949], [2.006, 6.821, 14.137], [6.875, 1.791, 23.247], [4.856, 3.795, 19.538], [7.976, 2.978, 15.812], [8.786, 3.77, 17.408], [8.6, 7.217, 20.719], [5.76, 3.542, 22.955], [7.848, 5.47, 17.333], [1.624, 8.793, 23.237], [0.509, 0.042, 22.948], [0.187, 5.292, 24.764], [5.434, 5.292, 24.768], [5.685, 8.498, 17.565], [3.195, 3.301, 20.692], [9.538, 7.041, 24.341], [8.286, 0.035, 22.761], [4.835, 6.663, 19.701], [7.384, 3.271, 18.858], [3.149, 3.137, 15.611], [5.79, 8.747, 19.468], [3.033, 3.543, 22.757], [9.543, 0.038, 24.341], [8.246, 5.293, 24.715], [8.249, 1.793, 24.716], [8.549, 0.038, 20.634], [2.993, 5.297, 24.711], [9.569, 1.696, 20.946], [5.237, 5.024, 17.192], [6.874, 8.791, 23.245], [3.028, 7.05, 22.755], [0.508, 3.543, 22.949], [2.996, 1.794, 24.71], [4.285, 7.043, 24.34], [5.437, 1.791, 24.767], [6.269, 5.393, 18.983], [2.34, 3.714, 18.832], [8.246, 8.79, 24.718], [8.567, 3.379, 20.648], [0.084, 2.419, 16.84], [0.903, 9.282, 14.154], [0.379, 3.997, 12.319], [6.615, 4.962, 15.128], [10.401, 7.338, 15.674], [6.412, 9.602, 15.07], [1.803, 0.306, 17.788], [7.317, 7.154, 14.734], [0.341, 5.235, 17.235], [4.766, 7.246, 14.618], [4.456, 10.266, 16.552], [9.919, 3.668, 19.134], [1.57, 0.987, 15.093], [0.254, 0.748, 17.21], [0.936, 5.966, 15.664], [9.579, 8.865, 20.32], [7.964, 8.055, 16.865], [2.72, 6.121, 16.303], [2.178, 5.194, 21.066], [8.089, 0.953, 14.478], [7.065, 0.04, 19.208]]}, "structure_after_r2SCAN": {"cell_angstrom": [10.5, 10.5, 30.0], "elements": "O Si Si Si O O O Si O O O Si Si O Si O Si Si Si O Si O O Si O O O Si Si O O O O O Si O O Si O O Si O O O O Si O O Si O O O O Si O Si O O O Si Si O O Si O O O O O O O O Hf O O Hf O O O O Hf O O Hf Hf O Hf O O O Hf O Hf O O O O O Hf O Hf O O O Hf O O Hf O O Hf Hf O O Hf O O O O Hf Hf O O O O Hf O Hf O O Hf O O O Hf O O O Hf O Hf O O Hf O Sr Sr Sr O O O O O O Sr O O Tc Tc O Sr O O Sr O", "tags": "111000111110010001101110010110011100010110000011001010110000011100100001212122111212211222111112212121112212111121222211221111222212112222221121111111111111111111111", "positions_angstrom": [[3.626, 0.919, 11.12], [5.689, 3.134, 10.645], [6.754, 6.954, 9.129], [1.159, 3.825, 6.021], [6.919, 7.622, 6.037], [6.469, 1.469, 6.258], [9.888, 4.308, 9.995], [9.418, 0.82, 11.76], [2.57, 2.71, 12.95], [7.862, 0.734, 11.232], [4.019, 8.843, 11.173], [8.874, 3.632, 6.346], [10.361, 4.846, 8.522], [3.165, 8.941, 15.413], [3.841, 4.795, 5.825], [1.033, 4.197, 7.608], [7.846, 0.888, 6.936], [6.969, 0.586, 9.921], [3.368, 10.021, 10.275], [4.77, 3.497, 5.426], [8.382, 4.876, 10.702], [10.244, 0.888, 10.345], [6.286, 8.732, 12.603], [8.081, 8.376, 6.92], [1.217, 0.791, 8.258], [9.518, 2.185, 12.584], [1.856, 8.238, 7.439], [3.599, 7.477, 15.027], [0.616, 10.397, 9.46], [8.982, 2.022, 6.64], [10.392, 9.069, 8.89], [5.156, 2.826, 12.158], [5.943, 7.196, 10.499], [8.796, 5.232, 12.167], [2.26, 1.358, 7.155], [3.602, 4.779, 7.424], [3.718, 9.927, 8.648], [6.478, 8.386, 14.193], [2.317, 4.683, 5.232], [5.844, 1.732, 9.889], [3.894, 1.84, 12.425], [7.567, 8.204, 8.48], [1.594, 2.268, 6.006], [10.159, 4.002, 5.395], [4.715, 6.122, 5.503], [6.066, 3.047, 6.309], [7.11, 3.842, 10.682], [6.136, 9.726, 10.113], [0.318, 7.854, 7.914], [0.245, 6.421, 8.688], [10.142, 0.616, 18.427], [8.157, 9.908, 6.379], [4.051, 1.138, 13.9], [4.162, 3.597, 8.366], [9.764, 10.115, 12.74], [5.632, 8.618, 11.174], [7.372, 3.883, 5.785], [3.384, 2.216, 7.967], [7.768, 0.681, 8.521], [3.17, 9.232, 7.272], [5.41, 7.195, 6.513], [4.383, 3.889, 9.942], [7.915, 5.941, 9.568], [2.772, 2.08, 14.547], [5.585, 6.609, 8.028], [2.811, 0.039, 6.379], [1.783, 9.797, 10.414], [9.612, 7.793, 6.793], [8.996, 4.578, 7.669], [4.389, 8.449, 6.581], [5.712, 3.369, 7.881], [0.816, 4.761, 14.533], [4.728, 0.159, 24.204], [10.28, 5.752, 20.528], [6.2, 0.16, 22.819], [3.557, 10.604, 20.558], [3.435, 8.916, 24.576], [8.72, 7.158, 22.625], [4.849, 1.795, 20.789], [2.178, 7.0, 18.979], [4.265, 3.761, 17.343], [8.723, 3.659, 22.626], [2.291, 9.007, 20.961], [4.728, 3.659, 24.207], [7.312, 5.412, 23.11], [7.549, 8.921, 21.044], [3.442, 7.329, 20.48], [6.195, 7.16, 22.817], [0.629, 1.909, 24.627], [0.628, 8.91, 24.629], [6.192, 1.798, 19.288], [10.158, 10.194, 15.969], [1.282, 5.28, 19.257], [7.497, 2.019, 20.954], [5.356, 2.167, 17.407], [3.474, 0.16, 22.618], [5.876, 8.908, 24.632], [4.743, 8.922, 20.781], [9.98, 3.659, 24.207], [7.775, 7.316, 18.998], [2.061, 5.414, 23.105], [2.362, 1.855, 20.919], [7.588, 5.3, 20.776], [4.86, 10.592, 18.964], [2.065, 1.911, 23.104], [0.944, 7.162, 22.814], [2.367, 6.936, 14.012], [7.315, 1.909, 23.112], [5.229, 3.922, 19.39], [8.106, 3.124, 15.61], [8.968, 3.793, 17.23], [8.995, 7.32, 20.584], [6.2, 3.66, 22.82], [8.272, 5.584, 17.11], [2.064, 8.912, 23.102], [0.949, 0.161, 22.813], [0.626, 5.411, 24.63], [5.873, 5.411, 24.633], [6.074, 8.605, 17.424], [3.604, 3.406, 20.573], [9.978, 7.16, 24.206], [8.726, 0.153, 22.626], [5.198, 6.785, 19.531], [7.702, 3.362, 18.731], [3.321, 3.151, 15.601], [6.198, 8.864, 19.335], [3.472, 3.662, 22.623], [9.983, 0.157, 24.206], [8.686, 5.412, 24.58], [8.689, 1.912, 24.581], [8.977, 0.167, 20.49], [3.432, 5.416, 24.576], [9.993, 1.859, 20.71], [5.623, 5.111, 17.033], [7.313, 8.91, 23.11], [3.468, 7.169, 22.62], [0.947, 3.662, 22.814], [3.436, 1.912, 24.575], [4.725, 7.161, 24.205], [5.876, 1.909, 24.632], [6.618, 5.531, 18.843], [2.713, 3.822, 18.729], [8.686, 8.909, 24.583], [8.988, 3.539, 20.497], [0.171, 2.504, 16.608], [1.142, 9.368, 13.987], [0.385, 3.979, 12.299], [6.986, 5.172, 14.874], [10.696, 7.359, 15.43], [6.634, 9.804, 14.929], [2.154, 0.532, 17.484], [7.682, 7.41, 14.557], [0.972, 5.439, 17.079], [5.124, 7.375, 14.496], [4.77, 10.387, 16.478], [10.246, 3.888, 18.86], [1.584, 1.118, 14.95], [0.548, 0.853, 17.002], [1.327, 6.073, 15.49], [9.981, 8.962, 20.183], [8.364, 8.168, 16.737], [3.145, 6.27, 16.123], [2.581, 5.311, 20.938], [8.352, 1.033, 14.508], [7.484, 0.159, 19.055]]}, "run_times": ["melt and quench of 2 cells with the learned potential PET-MAD, 64 runs (165 atoms): 2,570 to 5,866 s each on 4 vCPUs (AMD EPYC, Intel Xeon).", "r²SCAN relaxation, 127 runs (165 atoms): 171 to 1,228 s each on 16 vCPUs (AMD EPYC, Intel Xeon).", "HSE06 single point, 4 runs (165 atoms): 699 to 2,235 s each on 16 vCPUs (AMD EPYC, Intel Xeon)."]}